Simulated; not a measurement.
{"formula": "Pb2LaSbO6", "space_group": "R-3", "property": "orbital make-up of the electronic states", "method": {"name": "r²SCAN, with Löwdin's projections of the states", "program": "our DFT code", "known_error": "In our tests on 61 crystals, our DFT code and VASP agreed within 0.05 eV on a centre and 1 point on a share nine times in ten, but another choice of orbitals often changes a share by 10 to 60% of itself, and typically moves a centre by 0.1 eV, or by 0.3 for an early metal's d and 0.7 for a metal's p."}, "notes": ["Our DFT code projects the states on free atoms' orbitals, made orthogonal by Löwdin's method, and our own script averages over energy, so counts and shares are approximate.", "A shell's centre is the mean energy of the middle 80% of its filled states, over all its element's atoms, and its marks are the means around their 10% and 90% points. Its count includes its share of the bonds, so a formally empty shell has one too.", "What a shell has below the lowest energy that is counted, as in the 2s bands of N, O and F, is left out, so its count can be short.", "Energies are from the valence-band top, and states are counted down to −12 eV, or −17 for Pb 6s and Sb 5s. A shell may have gaps between its marks, so its centre is a mean and needn't be a level. Weight in a distant band can pull a mark far out, and the centre too.", "The shares of the highest filled and the lowest empty state are means over any states that are degenerate with them. Those within 0.3 eV can differ, since a flatter band nearby can outweigh that state.", "The rest of the states lies in shells that aren't named, such as most elements' outer s, or in no orbital, as between the atoms. Most metals' empty p shells aren't projected on, so their neighbours' counts and shares take in part of that weight.", "The d shell of La is wide enough to take in part of the neighbours' states, so its weight in the filled states can be too high.", "The f shell of La is empty in the free atom, so its count is mixed in from other states, and its weight in the filled states depends much on the projection.", "These states are calculated without spin–orbit coupling, which would split Pb 6p and Sb 5p.", "The remaining notes are on the crystal's structure and ground state.", "The gap in r²SCAN is typically 20 to 30% too narrow, by our tests.", "With spin–orbit coupling a gap in r²SCAN is usually too narrow, so it needn't be nearer the real one than the gap without."], "caution": "The crystal's structure or ground state is in some doubt; see the notes after the results.", "values": {"filled_shells": {"Pb 6s": {"electrons_per_atom": 1.8, "centre_eV": -5.63, "lower_mark_eV": -7.2, "upper_mark_eV": -0.4}, "Pb 6p": {"electrons_per_atom": 0.9, "centre_eV": -2.51, "lower_mark_eV": -4.0, "upper_mark_eV": -1.0}, "La 5d": {"electrons_per_atom": 1.2, "centre_eV": -3.17, "lower_mark_eV": -6.8, "upper_mark_eV": -1.0}, "La 4f": {"electrons_per_atom": 0.3, "centre_eV": -1.75, "lower_mark_eV": -4.6, "upper_mark_eV": -0.6}, "Sb 5s": {"electrons_per_atom": 0.7, "centre_eV": -7.52, "lower_mark_eV": -9.1, "upper_mark_eV": -6.6}, "Sb 5p": {"electrons_per_atom": 1.1, "centre_eV": -4.22, "lower_mark_eV": -5.1, "upper_mark_eV": -3.4}, "O 2p": {"electrons_per_atom": 4.9, "centre_eV": -2.05, "lower_mark_eV": -5.0, "upper_mark_eV": -0.6}}, "shares_within_0.3_eV_of_the_valence_band_top_percent": {"O 2p": 78, "Pb 6s": 14, "Pb 6p": 3, "La 5d": 1, "La 4f": 1, "the rest": 2}, "shares_within_0.3_eV_of_the_conduction_band_bottom_percent": {"Pb 6p": 52, "La 5d": 15, "O 2p": 10, "Pb 6s": 2, "Sb 5s": 1, "the rest": 20}, "shares_of_the_highest_filled_state_percent": {"O 2p": 76, "Pb 6s": 18, "Pb 6p": 3, "La 4f": 1, "the rest": 2}, "shares_of_the_lowest_empty_state_percent": {"Pb 6p": 51, "La 5d": 16, "O 2p": 8, "Sb 5s": 2, "Pb 6s": 1, "the rest": 22}}, "structure": {"cell": {"a": 6.214, "c": 14.032}, "sites": [["Pb", "6c", 0, 0, 0.2729], ["La", "3a", 0, 0, 0], ["Sb", "3b", 0, 0, 0.5], ["O", "18f", 0.0534, 0.4499, 0.254]], "relaxed_in": "r²SCAN", "starting_structure": "a calculated one, made by putting other elements into a structure from the Materials Project or the Crystallography Open Database and relaxing it with the learned potential PET-OMat"}, "ground_state": {"method": "r²SCAN", "program": "our DFT code", "energy_above_hull_meV_per_atom": 42, "magnetic_order": "none"}, "notes_on_the_results": {"notes": ["The remaining notes are on the crystal's structure and ground state.", "Another structure of this formula, one built by analogy with a form of Pb₂TmSbO₆, in space group C2/c, lies 8 meV per atom below the crystal."]}, "run_times": {"this_property": ["Our DFT code, r²SCAN single point with density of states (10 atoms, 5×5×5 k-mesh, 11×11×11 k-mesh for the density of states): 10 s on 16 vCPUs (AMD EPYC)."]}}